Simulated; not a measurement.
{"formula": "Y3O3Se", "space_group": "R-3", "property": "effective masses", "method": {"name": "r²SCAN without spin–orbit coupling or phonons, as the bare bands' conductivity masses, averaged over each edge's carriers at 300 K", "program": "The DFT code and BoltzTraP2 26.3.1", "known_error": "We have no test on bands as narrow as its holes', whose masses depend strongly on the functional, and whose real carriers often hop as small polarons, while in our tests the electrons' masses of 12 semiconductors were 8% off HSE06's."}, "notes": ["A carrier's mass is the harmonic mean over directions.", "The distance to the next band is the least at one k-point, among the states within 0.1 eV of the edge.", "Coordinates of k are in the reciprocal axes of the conventional cell."], "values": {"electron_mass_mₑ": 0.63, "electron_masses_by_direction_mₑ": {"in the ab plane": 0.54, "along c": 0.97}, "electron_density_of_states_mass_mₑ": 0.67, "effective_density_of_conduction_states_at_300_K_per_cm3": 1.4e+19, "conduction_bottom_at": "zone-boundary point k = (0, 0, 1.5)", "distance_to_the_next_conduction_band_eV": 0.18, "hole_mass_mₑ": 3.4, "hole_masses_by_direction_mₑ": {"in the ab plane": 2.5, "along c": 9.8}, "hole_density_of_states_mass_mₑ": 10, "effective_density_of_valence_states_at_300_K_per_cm3": 8.1e+20, "valence_top_at": "zone-boundary point k = (0.5, 0, 0.5)", "distance_to_the_next_valence_band_eV": 2.73}, "structure": {"cell": {"a": 6.583, "c": 20.246}, "sites": [["Y", "18f", -0.0001, 0.3304, 0.4038], ["O", "18f", 0.0001, 0.3325, 0.6241], ["Se", "6c", 0, 0, 0.1667]], "relaxed_in": "r²SCAN", "starting_structure": "a calculated one from the Alexandria database"}, "ground_state": {"method": "r²SCAN", "program": "dft", "energy_above_hull_meV_per_atom": 34, "magnetic_order": "none"}, "notes_on_the_results": {"notes": ["The remaining notes are on the crystal's structure and ground state.", "At its size, the gap in r²SCAN is typically 20 to 40% too narrow, by our tests, and can be under half the real one."]}, "run_times": {"this_property": ["r²SCAN single point with band energies, 2 runs (14 atoms, 100 k-points): 10 s (bands at 1 k-point) and 16 s (bands at 36 k-points) on 4 vCPUs (AMD EPYC).", "r²SCAN single point with band energies, 4 runs (14 atoms, 100 k-points): from 17 s (bands at 274 k-points) to 20 s (bands at 320 k-points) on 16 vCPUs (AMD EPYC), summing to 76 s.", "BoltzTraP2, band interpolation and Boltzmann transport (14 atoms, 3 bands, 538 irreducible k-points): 4 s on 4 vCPUs (Intel Xeon).", "Together these used 22 vCPU-minutes."]}}